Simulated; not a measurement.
{"formula": "UCoGa5", "space_group": "P4/mmm", "property": "surface energy and work function", "of": {"face": "(0 0 1)", "terminations": ["UGa, with 2 Ga at 2.10 Å beneath it as cut", "2 Ga, with Co at 1.28 Å beneath it as cut"]}, "method": {"name": "r²SCAN on a slab", "program": "dft", "known_error": "In our r²SCAN tests on four faces of Fe and Ni, work functions were 0.25 to 1.0 eV too low, and Fe's mean surface energy matched measurement; other magnets' are untested."}, "notes": ["The slab was started in the crystal's magnetic order, and no other was tried at the face.", "Its f electrons can settle in other orbitals than the crystal's, which isn't checked directly. In our tests that moved a metal's surface energy by about 0.1 J/m², and made an oxide's far too high.", "The surface stress is rough: in our test on one face of a metal, it went from 0.8 to 1.9 N/m with the mesh and the thickness.", "The moments are sizes, for each element's outermost atoms, however deep those lie. Each is within a sphere whose radius is about 0.4 of its atom's shortest bond, so a change in that bond at the face changes the value by that alone.", "The cut breaks 22.6 Ga–Ga (2.98 Å) and 22.6 U–Ga (2.98 Å) bonds per nm², for the two new faces together.", "The slab's two sides differ, so its energy and stress are their means, and any pair of numbers is in the order of the terminations.", "The slab is bare and stoichiometric. A learned potential (PET-OMat) chose its cut and starting positions, from which r²SCAN relaxed it, with its middle held. A reconstruction may have been missed, and no other thickness was tried.", "The values leave out spin–orbit coupling.", "The remaining notes are on the crystal's structure and ground state.", "A partly filled 5f shell has several states in r²SCAN, and a calculation can end in one that is up to 0.1 eV per atom above the lowest, with another gap and another ranking of the magnetic orders. In our tests, r²SCAN's volumes for metals with moments on uranium ran from 4% too small to 7% too large.", "DFT can miss strong correlation in the 5f bands of uranium, so the real states at the Fermi level may be quite different.", "r²SCAN can give a metal moments that are too large, or that the real one lacks, and can choose the wrong order."], "caution": "Some of these results are doubtful; see the notes after them.", "structure": {"cell": {"a": 4.211, "c": 6.772}, "sites": [["U", "1a", 0, 0, 0], ["Co", "1b", 0, 0, 0.5], ["Ga", "1c", 0.5, 0.5, 0], ["Ga", "4i", 0, 0.5, 0.3108]], "relaxed_in": "r²SCAN", "starting_structure": "a measured one from the Crystallography Open Database", "slab": {"atoms": 28, "thickness_A": 13.5, "surface_cell": {"a": 5.95, "b": 5.95, "gamma": 90.0}}}, "values": {"mean_surface_energy_J_per_m2": 1.41, "work_function_eV": [3.21, 4.05], "mean_tensile_surface_stress_averaged_over_directions_N_per_m": 1.3, "outer_atoms_move_out_from_slab_middle_A": [{"U": -0.01, "Ga": -0.22}, {"Ga": -0.02}], "moment_within_spheres_of_topmost_atoms_μB": [{"U": 2.51, "Co": 0.51}, {"U": 2.15, "Co": 0.56}], "their_moment_within_spheres_in_the_crystal_μB": [{"U": 2.16, "Co": 0.72}, {"U": 2.16, "Co": 0.72}]}, "ground_state": {"method": "r²SCAN", "program": "dft", "energy_above_hull_meV_per_atom": 0, "magnetic_order": "antiferromagnetic"}, "notes_on_the_results": {"notes": ["Those differ slightly, which adds to the error of any difference between the runs, and can by itself fail a check.", "Another cut of this face gives 1.56 J/m².", "The remaining notes are on the crystal's structure and ground state.", "The ground state's moments on uranium are the spins alone, without the orbital moments that spin–orbit coupling brings. The real moments on uranium, and their order, may be quite different, and in many such metals they vanish."]}, "run_times": {"this_property": ["The learned potential PET-OMat, first guess at the structure, which DFT may not use (14 atoms): 6 s on 4 vCPUs (AMD EPYC).", "The learned potential PET-OMat, screening and relaxations of candidate slabs, 3 runs (at most 96 atoms): from 39 s (1 face) to 2.7 min (13 faces) on 16 vCPUs, summing to 4.2 min.", "r²SCAN relaxation in a fixed cell (42 atoms, 28 k-points, spin-polarised, cell with vacuum, 8 steps): 4.4 min on one H100 GPU.", "r²SCAN relaxation in a fixed cell (28 atoms, 49 k-points, spin-polarised, cell with vacuum, 6 steps): 4.6 min on 16 vCPUs (AMD EPYC).", "r²SCAN single point, 2 runs (spin-polarised, cell with vacuum): 3.8 min (28 atoms, 100 k-points) and 20 min (42 atoms, 60 k-points) on 16 vCPUs (AMD EPYC).", "r²SCAN single point, 3 runs (14 atoms, spin-polarised): from 79 s (10×10×10 k-mesh) to 4.5 min (900 k-points) on 4 vCPUs (Intel Xeon), summing to 8.8 min.", "r²SCAN single point, 2 runs (spin-polarised, cell with vacuum): 43 s (28 atoms, 100 k-points) and 3.2 min (42 atoms, 56 k-points) on 16 vCPUs.", "r²SCAN relaxation in a fixed cell, 2 runs (spin-polarised, cell with vacuum): 54 s (42 atoms, 30 k-points, 4 steps) and 97 s (28 atoms, 49 k-points, 5 steps) on 16 vCPUs.", "Together these used 11 vCPU-hours and 4.4 min of an H100.", "These runs were for 4 cuts of its faces together."]}}